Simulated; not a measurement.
{"formula": "CsAuP2S7", "space_group": "C2/c", "property": "Mössbauer parameters", "of": {"nucleus": "197Au"}, "method": {"name": "r²SCAN+rVV10", "program": "dft", "known_error": "Those of linear gold(I) were 11 to 38% too small, and those of square-planar gold(III) up to 1.9 mm/s off, most of all where the measured one is near zero."}, "notes": ["Spin–orbit coupling is left out, which can move the gradients at and beside Au. In our tests it moved some heavy elements' by next to nothing, and Bi's in Bi₂Se₃ by over half.", "The remaining notes are on the crystal's structure and ground state.", "The gap in r²SCAN+rVV10 is typically 20 to 30% too narrow, by our tests."], "values": {"sites": {"Au": {"isomer_shift_mm_per_s": null, "quadrupole_splitting_mm_per_s": 0.92, "Vzz_1e21_V_per_m2": 8.48, "asymmetry": 0.39, "Vzz_axis": "at 85° to its shortest bond (to S)"}}}, "structure": {"cell": {"a": 8.433, "b": 9.241, "c": 14.744, "beta": 89.98}, "sites": [["Cs", "4e", 0, 0.2698, 0.25], ["Au", "4c", 0.25, 0.25, 0], ["P", "8f", 0.0137, 0.1631, 0.6358], ["S", "4e", 0, 0.6932, 0.25], ["S", "8f", 0.0174, 0.3111, 0.5306], ["S", "8f", 0.1901, 0.029, 0.6492], ["S", "8f", 0.2031, 0.0682, 0.8905]], "relaxed_in": "r²SCAN+rVV10", "starting_structure": "a guess, made by putting other elements into another crystal's structure, and relaxing or resizing it with learned potentials"}, "ground_state": {"method": "r²SCAN+rVV10", "program": "dft", "energy_above_hull_meV_per_atom": 0, "magnetic_order": "none"}, "notes_on_the_results": {"notes": ["The parameters are for atoms at rest. Velocities are for the γ ray of 77.3 keV. The splitting has the sign of eQVzz, for the ground level's tabulated quadrupole moment Q of +547 mb (Stone, IAEA, INDC(NDS)-0833, 2021).", "At Au the isomer shift comes out as +1.34 mm/s.", "By Löwdin's projections in the DFT code, Au's d orbitals hold 9.37 electrons, and dxy + dx²−y² − (dxz + dyz)/2 − dz² is −0.46, with z along the axis of Vzz. These counts move charge from anions to cations, so they compare only between sites with like neighbours, and to about 0.03 electron. A positive imbalance makes Vzz more positive, but uneven p orbitals, which aren't counted, often outweigh it.", "The isomer shift is against a source in Pt, from the density at the nucleus by a straight line that is fitted to the measured shifts of 12 sites. It misses those by nearly a fifth of their range, so the shift isn't given as a value."]}, "run_times": {"this_property": ["r²SCAN+rVV10 single point with electric field gradients (22 atoms, 72 k-points): 43 s on 4 vCPUs (Intel Xeon).", "r²SCAN+rVV10 single point (22 atoms, 72 k-points): 26 s on 16 vCPUs (Intel Xeon).", "Together these used 9.8 vCPU-minutes."]}}